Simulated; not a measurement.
{"formula": "CrSnO2", "space_group": "R-3m", "property": "relaxed structure and formation energy", "method": {"name": "r²SCAN+U (U = 1 eV on Cr)", "program": "dft", "known_error": "On oxides and halides with a U in our tests, it missed measured formation enthalpies by 0.03 eV per atom and volumes by 1% on average. Its competing phases and elements may have used any of our builds. Put on one zero, their energies agreed within 0.13 meV per atom in nine of ten, but about one magnetic run in fifty ended in another state."}, "notes": ["A learned potential took the relaxation's first steps, and DFT finished it. No distortion of lower symmetry was looked for, except any that an order of spins or orbitals brings, so the crystal may be unstable against one.", "The values with spin–orbit coupling rest on a further run, with no atom moved and the spins started along c. All the others leave it out.", "The hull is built from a list of measured and predicted phases of these elements, in the same method. Most of those were relaxed by a learned potential and then loosely by DFT, which in a few left the potential's cell as it was.", "The energies of the metals with a U, and of O₂, F₂ and Cl₂, each have a shift that is fitted to measured formation enthalpies.", "The states at the Fermi level are averaged over about 0.1 eV.", "The formation energy is relative to Cr's fitted energy, grey Sn and O₂'s fitted energy.", "Our list of phases has no other structure of this formula, so none was compared.", "r²SCAN+U can choose the wrong magnetic order, or give one to a crystal that really has none."], "caution": "Some of these results are doubtful; see the notes after them.", "values": {"formation_energy_eV_per_atom": -1.758, "energy_above_hull_meV_per_atom": 95, "band_gap_eV": 0.0, "states_at_fermi_level_per_eV_per_atom": 0.1, "unenhanced_sommerfeld_coefficient_mJ_per_K2_per_mol_of_atoms": 0.23, "density_g_per_cm3": 6.33, "volume_Å3_per_atom": 13.29, "magnetic_order": "ferromagnetic", "kind_of_order_is_decided_in_this_method": false, "net_moment_μB_per_formula_unit": 2.99, "formation_energy_with_spin_orbit_eV_per_atom": -1.754, "band_gap_with_spin_orbit_eV": 0.0, "states_at_fermi_level_with_spin_orbit_per_eV_per_atom": 0.1, "dimensions_of_bonding": 3, "is_polar": false, "nearest_neighbours_Å": {"Cr–O": 2.02, "Sn–O": 2.29}, "neighbours": {"Cr": "6 O at 2.02 Å [CrO₆ octahedron, angles 82 to 98°]", "Sn": "2 O at 2.29 Å (180° apart) and 6 Sn at 3.06 Å", "O": "3 Cr at 2.02 Å and 1 Sn at 2.29 Å"}, "shortest_distances_of_other_pairs_Å": {"Cr–Cr": 3.06, "Cr–Sn": 3.72}, "lowest_mixture_of_other_formulas": [{"formula": "Cr2O3", "space_group": "R-3c", "share_of_atoms": 0.625, "formation_energy_eV_per_atom": -2.375, "structure_is_from": "the Materials Project"}, {"formula": "SnO2", "space_group": "P4_2/mnm", "share_of_atoms": 0.188, "formation_energy_eV_per_atom": -1.968, "structure_is_from": "the Materials Project"}, {"formula": "Sn", "share_of_atoms": 0.188}], "energy_above_that_mixture_meV_per_atom": 95}, "structure": {"cell": {"a": 3.062, "c": 19.649}, "sites": [["Cr", "3a", 0, 0, 0], ["Sn", "3b", 0, 0, 0.5], ["O", "6c", 0, 0, 0.3833]], "relaxed_in": "r²SCAN+U (U = 1 eV on Cr)", "before_relaxation": {"source": "a calculated one from the Alexandria database", "space_group": "R-3m", "cell": {"a": 3.081, "c": 19.756}, "sites": [["Cr", "3a", 0, 0, 0], ["Sn", "3b", 0, 0, 0.5], ["O", "6c", 0, 0, 0.3838]]}}, "notes_on_the_results": {"notes": ["Through its 6 O, Cr shares edges with 6 Cr. That count leaves out Sn.", "The magnetic order is undecided, since the lowest states are too close to rank with confidence.", "Occupations of the d shells' natural orbitals, out of 1 for each spin, with U = 1 eV on Cr: Cr, majority 0.98 × 3, 0.32 × 2 and minority 0.23 × 2, 0.08 × 2, 0.07.", "The electrons with a U may settle in several states, and this is the lowest that a search found in this cell.", "The crystal comes out as a metal with its U, which suits insulators: a U favours moments, and an order of charges or orbitals that would open a gap can be missed."]}, "run_times": {"relaxation_and_ground_state": ["The learned potential PET-OMat, first guess at the structure, which DFT may not use (4 atoms): 14 s on 4 vCPUs (AMD EPYC).", "r²SCAN+U single point, 11 runs: from 6 s (4 atoms, 578 k-points, light settings) to 13 s (4 atoms, 1,600 k-points, spin-polarised, light settings) on 4 vCPUs (AMD EPYC), summing to 87 s.", "r²SCAN+U single point, 8 runs (spin-polarised): from 9 s (8 atoms, 392 k-points, light settings) to 57 s (16 atoms, 1,600 k-points) on 16 vCPUs (AMD EPYC), summing to 2.5 min.", "r²SCAN+U search for the lowest filling of the orbitals, 2 runs (4 atoms, spin-polarised, light settings): 3 s (49 k-points) and 4 s (50 k-points) on 4 vCPUs (AMD EPYC).", "r²SCAN+U relaxation (4 atoms, 722 k-points, spin-polarised, 6 steps): 16 s on 4 vCPUs (AMD EPYC).", "r²SCAN+U relaxation, 4 runs (spin-polarised): from 19 s (4 atoms, 6,400 k-points, 4 steps) to 2.6 min (16 atoms, 1,600 k-points, 5 steps) on 16 vCPUs (AMD EPYC), summing to 3.9 min.", "r²SCAN+U single point with band energies (4 atoms, 6,400 k-points, bands at 438 k-points, spin-polarised): 18 s on 16 vCPUs (AMD EPYC).", "r²SCAN+U single point with density of states (4 atoms, 2,700 k-points, spin-polarised): 11 s on 16 vCPUs (AMD EPYC).", "r²SCAN+U+SOC single point with density of states (4 atoms, 2,700 k-points): 23 s on 16 vCPUs (AMD EPYC).", "Together these used 2.1 vCPU-hours."]}}